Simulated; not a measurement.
{"formula": "KPb2Cl5", "space_group": "P2_1/c", "property": "lattice thermal conductivity", "of": {"temperature_K": 300}, "method": {"name": "the phonons' Boltzmann equation with three-phonon, four-phonon and isotope scattering, and wave-like tunnelling between branches, on forces from r²SCAN+rVV10", "program": "The DFT code, phono3py 4.13 and FourPhonon 1.3, with our own scripts for the force constants", "known_error": "In our tests near 300 K, some in PBEsol, crystals that were too anharmonic for this method or had imaginary modes came out at 0.3 to 4 times the measured value."}, "notes": ["An element's sites are numbered in the order in which the structure lists them.", "Wavevectors q are in the reciprocal axes of the conventional cell.", "The vibrations are calculated without spin–orbit coupling, which can shift them with such heavy atoms.", "The remaining notes are on the crystal's structure and ground state.", "Without spin–orbit coupling, the gap in r²SCAN+rVV10 of a halide of Tl or Pb is typically about 10% too narrow.", "With spin–orbit coupling a gap in r²SCAN+rVV10 is usually too narrow, so it needn't be nearer the real one than the gap without."], "caution": "Some of these results are doubtful; see the notes after them.", "values": {"conductivity_W_per_m_K": null}, "structure": {"cell": {"a": 8.811, "b": 7.871, "c": 12.409, "beta": 89.99}, "sites": [["K", "4e", 0.0089, 0.0514, 0.3302], ["Pb", "4e", 0.2449, 0.5689, 0.4931], ["Pb", "4e", 0.4934, 0.5123, 0.1752], ["Cl", "4e", 0.0422, 0.1787, 0.0843], ["Cl", "4e", 0.2638, 0.689, 0.7222], ["Cl", "4e", 0.2701, 0.1558, 0.8112], ["Cl", "4e", 0.2747, 0.5386, 0.9988], ["Cl", "4e", 0.4571, 0.1671, 0.0978]], "relaxed_in": "r²SCAN+rVV10", "starting_structure": "a calculated one from the Materials Project"}, "ground_state": {"method": "r²SCAN+rVV10", "program": "dft", "energy_above_hull_meV_per_atom": 0, "magnetic_order": "none"}, "notes_on_the_results": {"notes": ["The conductivity isn't settled, since at 300 K the calculated widths of its phonons are on average 10.4% of their frequencies, and we trust this perturbation theory only up to 8%. The fitted force constants give no imaginary phonon.", "The solution itself came to 0.47 W/(m K), as a mean over directions. That and the figures below may be far off, and count as no values. In our tests, crystals that were too anharmonic mostly came out at 0.4 to 0.9 times their measured conductivities, but CuI at 4 times. The force constants were fitted to the forces in 70 randomly displaced supercells, with Born charges found by perturbation theory with r²SCAN.", "By direction, the solution came to 0.42 W/(m K) along a, 0.46 along b and 0.52 along c.", "The heat capacity is 1.49 MJ/(m³ K). In displacements as large as classical thermal motion's, the cubic forces are 25% of the harmonic ones. The strongest bonds set that figure, which says little of a loosely held atom. Over all the modes, most of which carry little heat, the phonons' widths are on average 10.4% of their frequencies. Four-phonon collisions make 14% of the scattering of those that carry the heat.", "Half of the heat is carried by phonons below 20 cm⁻¹, and nine tenths below 71, in a spectrum that reaches 230. Half is carried by free paths of over 11 nm, in modes that hold 0.39% of the heat capacity. Half is carried by phonons that are faster than 1.4 km/s, and half by those that live longer than 6.0 ps. These medians follow whichever modes still carry the heat, so more scattering can raise them.", "By frequency, in steps of 20 cm⁻¹ from zero, the shares of the heat are 49, 31, 7, 3, 1, 2 and 2%, with 4% above 140. By branch, counted from the lowest at each wavevector, the first 6 carry 32, 25, 17, 2, 2 and 0%, and the other 90 together 21%.", "These are the 8 modes with the largest shares of the heat on this mesh of 175 wavevectors, each with its number of equivalent wavevectors, its frequency, speed and lifetime, and their joint share: branch 3 at q = (0, 0, 1/5), ×2, 16 cm⁻¹, 2.8 km/s, 22 ps, 6.5%; branch 1 at q = (0, 0, 1/5), ×2, 9 cm⁻¹, 1.6 km/s, 33 ps, 3.2%; branch 2 at q = (0, 0, 1/5), ×2, 9 cm⁻¹, 1.7 km/s, 29 ps, 3.0%; branch 1 at q = (0, 1/7, 0), ×2, 10 cm⁻¹, 1.6 km/s, 26 ps, 2.9%; branch 1 at q = (1/5, 1/7, 0), ×4, 14 cm⁻¹, 1.4 km/s, 15 ps, 2.8%; branch 2 at q = (0, 1/7, 0), ×2, 11 cm⁻¹, 1.9 km/s, 17 ps, 2.5%; branch 2 at q = (0, 1/7, 1/5), ×4, 14 cm⁻¹, 1.7 km/s, 11 ps, 2.5%; branch 1 at q = (0, 1/7, 1/5), ×4, 12 cm⁻¹, 1.5 km/s, 14 ps, 2.4%. The modes nearest Γ also stand for the longer waves that the mesh misses, so their shares, and those of the lowest frequencies, depend on the mesh.", "It would be 8% higher without four-phonon scattering, the same with one isotope of each element, and the same by relaxation times, which treat every collision as resisting the flow. Tunnelling between modes gives 54% of it, or 0.25 W/(m K), which is left out of the shares of the heat above. Our own correction for the longest sound waves, which phono3py's mesh samples poorly, gives 8% of the conductivity. In grains of 100 nm, whose walls scatter every phonon, it is 0.44 W/(m K), or 94% as much. That includes 0.25 W/(m K) of tunnelling, which was calculated again with the walls' scattering added to the modes' widths. Of the heat in those grains, tunnelling aside, half is carried below 22 cm⁻¹ and nine tenths below 90, and the lowest three branches carry 70%. With tunnelling, the conductivity within such a grain is 0.39 W/(m K) along a, 0.44 along b and 0.48 along c. Tunnelling isn't calculated again for the mean values without four-phonon scattering and with one isotope of each element, but is held at 0.25 W/(m K).", "By the fitted force constants, the lowest optical mode at Γ is 31 cm⁻¹, with 94% of its kinetic energy on Pb (83% on Pb2 and 12% on Pb1); and the lowest mode of the waves that double the cell, at q = (0, 0, 1/2), is 21 cm⁻¹, with 74% of its kinetic energy on Pb (39% on Pb2 and 35% on Pb1) and 21% on Cl. Under 40 cm⁻¹ the fit can be off by tens of cm⁻¹, and can hide a weak instability. A mode can be low because its atoms are heavy, so these shares needn't show which atom is held most loosely.", "At 300 K its phonons are strongly damped. Heat then also shifts their frequencies, which is left out, and can change the value by a third or more.", "A separate calculation of its harmonic spectrum, by frozen waves, found no imaginary mode at its own wavevectors.", "The remaining notes are on the crystal's structure and ground state.", "The ground state's band edges weren't searched for again with spin–orbit coupling, so its gap with that may be too wide."]}, "run_times": {"this_property": ["Drawing of randomly displaced supercells: 5 s on 4 vCPUs (Intel Xeon).", "r²SCAN+rVV10 single point, 74 runs: from 9 s (96 atoms, 1 k-point) to 56 s (160 atoms, 2 k-points) on 16 vCPUs, summing to 29 min.", "r²SCAN DFPT permittivity and Born charges with their ground state (32 atoms, 18 k-points, further k-points of its own for the field's response): 40 s on 16 vCPUs (Intel Xeon).", "phono3py and FourPhonon, phonon Boltzmann transport with three-phonon scattering and randomly sampled four-phonon processes, after a fit of force constants to given forces (32 atoms, 175 three-phonon q-points): 11 min on 16 vCPUs (AMD EPYC).", "Together these used 11 vCPU-hours."]}}